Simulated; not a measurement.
{"formula": "SrPt", "space_group": "Cmcm", "property": "plasma frequency and Fermi velocity", "method": {"name": "r²SCAN", "program": "The DFT code and BoltzTraP2 26.3.1", "known_error": "In our tests on 28 metals, its plasma frequencies missed the measured ones by 13% in the median and were mostly too high, most of all in the magnets Fe and FeSn, at 1.7 and 2.6 times the measured."}, "notes": ["BoltzTraP2 interpolated the bands from 16539 irreducible k-points. The sums over the Fermi surface are at 300 K, without spin–orbit coupling. The plasma frequency is Drude's, unscreened. All electrons are taken to have one mean free path λ, which isn't calculated. Correlations that make electrons heavier are left out."], "caution": "Some of these results are doubtful; see the notes after them.", "structure": {"cell": {"a": 4.241, "b": 11.098, "c": 4.492}, "sites": [["Sr", "4c", 0, 0.1411, 0.25], ["Pt", "4c", 0, 0.429, 0.25]], "relaxed_in": "r²SCAN", "starting_structure": "a calculated one from the Alexandria database"}, "values": {"plasma_frequency_eV": 1.57, "rms_fermi_velocity_1e5_m_per_s": 4.14, "resistivity_times_mean_free_path_1e-16_ohm_m2": 96.4, "lowest_plasma_frequency_eV": 1.03, "highest_plasma_frequency_eV": 1.91, "resistivity_times_mean_free_path_along_best_axis_1e-16_ohm_m2": 61.7, "resistivity_times_mean_free_path_along_worst_axis_1e-16_ohm_m2": 218}, "ground_state": {"method": "r²SCAN", "program": "dft", "energy_above_hull_meV_per_atom": 34, "magnetic_order": "none"}, "notes_on_the_results": {"notes": ["The plasma frequency is 1.91 eV along c, 1.64 along b and 1.03 along a, with a root mean square of 1.57. On their own k-mesh, these sums have 0.15 states per eV and atom at the Fermi level.", "The resistivity times λ is 61.7 × 10⁻¹⁶ Ω m² along c, 96.8 along b and 218 along a, with a harmonic mean of 96.4.", "These figures aren't quite converged: between the two densest k-meshes that were used, the lowest, the middle and the highest plasma frequency differ by 0.02, 0.02 and 0.10 eV, and their root mean square by 3%.", "The remaining notes are on the crystal's structure and ground state.", "The crystal lies 34 meV per atom above another structure of this formula, one built by analogy with a form of BaPt, in space group P6_3/mmc."]}, "run_times": {"this_property": ["r²SCAN single point with band energies, 7 runs (4 atoms, 400 k-points): from 17 s (bands at 320 k-points) to 29 s (bands at 335 k-points) on 4 vCPUs (Intel Xeon), summing to 2.6 min.", "r²SCAN single point with band energies, 12 runs (4 atoms, 400 k-points): from 7 s (bands at 808 k-points) to 19 s (bands at 2,362 k-points) on 16 vCPUs, summing to 2.5 min.", "BoltzTraP2, band interpolation and Boltzmann transport, 4 runs (4 atoms, 3 bands): from 5 s (136 irreducible k-points) to 26 s (2,240 irreducible k-points) on 4 vCPUs (Intel Xeon), summing to 42 s.", "BoltzTraP2, band interpolation and Boltzmann transport, 2 runs (4 atoms, 3 bands): 2.6 min (5,730 irreducible k-points) and 19 min (16,539 irreducible k-points) on 32 vCPUs.", "Together these used 12 vCPU-hours."]}}